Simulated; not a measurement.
{"formula": "SrS", "space_group": "Fm-3m", "property": "relaxed structure and ground state", "method": {"name": "HSEsol", "program": "dft", "in_general": "The crystal is relaxed with density functional theory in a plane-wave PAW code, using HSEsol, a hybrid of PBEsol with a quarter of exact exchange at short range, with spin. DFT starts from a learned potential's guess (PET-MAD or PET-OMat) where that lies near the starting structure, and from the starting structure too where the guess goes far. A few collinear magnetic orders are tried wherever a moment survives, and the relaxation keeps the starting symmetry unless such an order lowers it. All this is at 0 K, for perfectly ordered crystals, without zero-point energy, spin–orbit coupling, a Hubbard U or long-range dispersion forces. Here r²SCAN relaxes each crystal first and searches its magnetic orders. HSEsol then relaxes it again on a coarser k-mesh, and its energy is corrected to the usual mesh by the change that r²SCAN shows between the two. In HSE06, where we tested it, that leaves an error of about 2 meV per atom in an insulator, and up to 20 in a metal. Where both functionals give a crystal no moments and a gap of over 0.15 eV, and r²SCAN shows that the coarser mesh displaces its structure, that is corrected in the same way.", "caveats": ["HSEsol keeps HSE06's screening length, which HSE06's authors chose partly by its agreement with 13 solids' measured band gaps, and this crystal may have been among them."]}, "values": {"volume_Å3_per_atom": 26.69, "density_g_per_cm3": 3.72, "formation_energy_eV_per_atom": -2.374, "band_gap_eV": 3.28, "least_direct_gap_eV": 3.81, "magnetic_order": "none"}, "structure": {"cell": {"a": 5.977}, "sites": [["Sr", "4a", 0, 0, 0], ["S", "4b", 0.5, 0.5, 0.5]], "relaxed_in": "HSEsol", "starting_structure": "a measured one from the Crystallography Open Database", "before_relaxation": {"space_group": "Fm-3m", "cell": {"a": 6.019}, "sites": [["Sr", "4a", 0, 0, 0], ["S", "4b", 0.5, 0.5, 0.5]]}}, "measured": ["Measured at an unlisted temperature: a = 6.019 Å (Rutt et al., Chemical Communications, 2006; COD 7101265). The relaxed volume is 2.1% smaller."], "notes_on_the_results": {"notes": ["Relaxed SrS: space group Fm-3m, 2 atoms in the primitive cell, 26.69 Å³ per atom, 3.72 g/cm³", "Neighbours: Sr has 6 S at 2.99 Å [SrS₆ octahedron]. S has 6 Sr at 2.99 Å.", "Formation energy: −2.374 eV per atom, from fcc Sr (space group Fm-3m, ferromagnetic in the lowest state that our search found in HSEsol, unlike the real metal) and orthorhombic S₈ (space group Fddd).", "Magnetism: no moments.", "r²SCAN had relaxed the crystal to 27.59 Å³ per atom.", "Band gap (HSEsol): 3.28 eV, indirect, from Γ to X. The least direct gap is 3.81 eV, at X. On this structure r²SCAN's gap is 2.85 eV, and its least direct gap is 3.33 eV."]}, "run_times": {"this_calculation": ["r²SCAN single point, 4 runs (2 atoms): from 1 s (9×9×9 k-mesh) to 3 s (6×6×6 k-mesh, spin-polarised) on 4 vCPUs (Intel Xeon), summing to 6 s.", "r²SCAN relaxation (2 atoms, 6×6×6 k-mesh, 4 steps): 2 s on 4 vCPUs (Intel Xeon).", "HSEsol relaxation (2 atoms, 5×5×5 k-mesh, 4 steps): 9 s on 16 vCPUs (Intel Xeon).", "r²SCAN single point with band energies, 2 runs (2 atoms, 6×6×6 k-mesh): 1 s (bands at 46 k-points) and 1 s (bands at 6 k-points) on 4 vCPUs (Intel Xeon).", "HSEsol single point (2 atoms, 6×6×6 k-mesh): 3 s on 16 vCPUs (Intel Xeon).", "Together these used 3.9 vCPU-minutes."]}}